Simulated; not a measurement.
{"formula": "AgBi2F8", "space_group": "C2/m", "property": "magnetic ground state among collinear orders", "method": {"name": "r²SCAN", "program": "dft", "known_error": "On insulators without a U in our tests, it told rightly whether a magnet has a net moment or is an antiferromagnet in 124 of 135, missed measured ordered moments by 0.4 μB on average, and gave an order to 9 of 22 that really have none. Its competing phases and elements may have used any of our builds. Put on one zero, their energies agreed within 0.13 meV per atom in nine of ten, but about one magnetic run in fifty ended in another state."}, "notes": ["The moments are spins alone, and a site's is that within a sphere whose radius is about 0.4 of its atom's shortest bond.", "A label such as F1 counts that element's sites, in the structure's order.", "The values with spin–orbit coupling rest on a further run, with no atom moved and the spins started along c. All the others leave it out."], "caution": "Some of these results are doubtful; see the notes after them.", "values": {"magnetic_order": "antiferromagnetic", "kind_of_order_is_decided_in_this_method": true, "net_moment_μB_per_formula_unit": 0.0, "site_moments_μB": {"Ag": [0.56, -0.56], "F1": [0.07, -0.07], "F2": [0.11, -0.11]}, "with_spin_orbit": {"sizes_of_spin_moments_μB": {"Ag": 0.55}}, "without_it_on_the_same_k_points": {"sizes_of_spin_moments_μB": {"Ag": 0.56}}, "list_of_orders": [{"order": "the ground state's order (spins opposed in all of the Ag–Ag pairs at 4.46 Å and none at 6.21 Å)", "energy_meV_per_magnetic_atom": -3.6}, {"order": "spins opposed in none of the Ag–Ag pairs at 4.46 Å and all at 6.21 Å", "energy_meV_per_magnetic_atom": -2.7}, {"order": "spins opposed in none of the Ag–Ag pairs at 4.46 Å and half at 6.21 Å", "energy_meV_per_magnetic_atom": -1.7}, {"order": "spins opposed in all of the Ag–Ag pairs at 4.46 Å and half at 6.21 Å", "energy_meV_per_magnetic_atom": -1.7}, {"order": "parallel spins", "energy_meV_per_magnetic_atom": 0}]}, "structure": {"cell": {"a": 7.076, "b": 10.214, "c": 4.457, "beta": 108.05}, "sites": [["Ag", "2a", 0, 0, 0], ["Bi", "4h", 0, 0.308, 0.5], ["F", "4g", 0, 0.2183, 0], ["F", "4i", 0.3151, 0, 0.1731], ["F", "8j", 0.1977, 0.1392, 0.6066]], "relaxed_in": "r²SCAN", "starting_structure": "a calculated one from the Alexandria database"}, "ground_state": {"method": "r²SCAN", "program": "dft", "energy_above_hull_meV_per_atom": 80}, "notes_on_the_results": {"notes": ["By their coarse meshes of k-points, the list's energies can be several meV off.", "Spins are opposed in all of the Ag–Ag pairs at 4.46 Å and in none at 6.21 Å. The spins form alternating (001) layers, 4.2 Å apart.", "This is the lowest state found from seven collinear starts. The list's distances and energies, per Ag, are from rougher runs with fewer k-points, on the structure relaxed from parallel spins. With the full k-points, and relaxed only where that promised a gain, this state lies 3.6 meV per Ag below parallel spins. Relaxing this order promised next to no gain, so its structure is the one to which the parallel start relaxed. The list leaves out further states, from −0.2 up.", "Without a U, the gap in r²SCAN of a compound with moments on an open d shell can be several times too narrow."]}}